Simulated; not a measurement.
{"formula": "HgFeCl14", "space_group": "C2", "property": "Bader charges", "method": {"name": "r²SCAN+rVV10, with Bader's analysis of the density", "program": "our DFT code", "known_error": "In our tests on over 100 crystals, our DFT code's and VASP's mean charges of an element differed by 0.01 e in the median, and by about 0.3 e at most, in perchlorates, where our DFT code's match a calculation with all the electrons."}, "notes": ["Sites are numbered by element in the order of the structure's list, and are given only where an element's atoms differ by 0.05 e or more.", "A Bader charge is not an oxidation state: in a salt it's usually smaller, and in an alloy it also counts how the atoms share the space.", "Our own script averages the atoms' charges, and gives any maximum of the density on a bond between two like atoms of a non-metal or metalloid to those atoms.", "The values leave out spin–orbit coupling.", "The remaining notes are on the crystal's structure and ground state.", "DFT overbinds the Cl₃⁻ ion. In our test of the free ion, Cl⁻ and Cl₂ bind by 1.07 eV in CCSD(T), but by 1.50 in r²SCAN and 1.29 in HSE06. So a crystal that holds it can seem more stable than it is, by about that difference for each ion. In our tests on three salts of Br₃⁻ and I₃⁻, which are measured from the solid halogens, r²SCAN and HSE06 differed by under 0.1 eV, against 0.6 to 0.7 for those of F₃⁻.", "Without a U, the gap in r²SCAN+rVV10 of a compound with moments on an open d shell can be several times too narrow.", "r²SCAN+rVV10 can choose the wrong magnetic order, or give one to a crystal that really has none."], "caution": "The crystal's structure or ground state is in some doubt; see the notes after the results.", "values": {"mean_charges_e": {"Hg": 0.92, "Fe": 1.5, "Cl": -0.17}, "charges_of_unlike_sites_e": {"Cl1": 0.05, "Cl2": 0.03, "Cl3": -0.38, "Cl4": -0.24, "Cl5": -0.39, "Cl6": 0.05, "Cl7": -0.08, "Cl8": -0.21}, "mean_basin_volumes_Å3": {"Hg": 24.1, "Fe": 11.0, "Cl": 29.5}}, "structure": {"cell": {"a": 12.395, "b": 13.213, "c": 7.401, "beta": 124.59}, "sites": [["Hg", "2a", 0, 0, 0], ["Fe", "2a", 0, 0.5485, 0], ["Cl", "2b", 0, 0.3622, 0.5], ["Cl", "2b", 0, 0.8672, 0.5], ["Cl", "4c", 0.0439, 0.6151, 0.2941], ["Cl", "4c", 0.076, 0.8596, 0.8618], ["Cl", "4c", 0.1809, 0.4792, 0.1084], ["Cl", "4c", 0.1823, 0.241, 0.3214], ["Cl", "4c", 0.202, 0.3616, 0.5636], ["Cl", "4c", 0.1813, 0.1238, 0.098]], "relaxed_in": "r²SCAN+rVV10", "starting_structure": "a calculated one from the Alexandria database"}, "ground_state": {"method": "r²SCAN+rVV10", "program": "our DFT code", "energy_above_hull_meV_per_atom": 147, "magnetic_order": "antiferromagnetic"}, "notes_on_the_results": {"notes": ["The basins leave out 10% of the cell, where the density is under 0.001 electrons per bohr³.", "The remaining notes are on the crystal's structure and ground state.", "The crystal's relaxation moved far from the starting structure.", "Started from a learned potential's guess instead, DFT relaxes the crystal into another form, with space group C2 and 30.15 Å³ per atom, which is 8 meV per atom lower, and which the energy above the hull doesn't count.", "The spins lie 7.4 Å or more apart and hardly couple, so they would be paramagnetic at all but the lowest temperatures."]}, "run_times": {"this_property": ["Our DFT code, r²SCAN+rVV10 single point with Bader charges (32 atoms, 45 k-points, spin-polarised): 3.6 min on 16 vCPUs (Intel Xeon)."]}}